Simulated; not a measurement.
{"formula": "Fe3Pt12Cu", "space_group": "P4/mmm", "property": "orbital make-up of the electronic states", "method": {"name": "r²SCAN, with Löwdin's projections of the states", "program": "our DFT code", "known_error": "In our tests on 61 crystals, our DFT code and VASP agreed within 0.05 eV on a centre and 1 point on a share nine times in ten, but another choice of orbitals often changes a share by 10 to 60% of itself, and typically moves a centre by 0.1 eV, or by 0.3 for an early metal's d and 0.7 for a metal's p."}, "notes": ["Our DFT code projects the states on free atoms' orbitals, made orthogonal by Löwdin's method, and our own script averages over energy, so counts and shares are approximate.", "A shell's centre is the mean energy of the middle 80% of its filled states, over all its element's atoms, and its marks are the means around their 10% and 90% points. Its count includes its share of the bonds, so a formally empty shell has one too.", "Energies are from the Fermi level, and states are counted down to −12 eV. A shell may have gaps between its marks, so its centre is a mean and needn't be a level. Weight in a distant band can pull a mark far out, and the centre too.", "Densities of states are of both spins, and are converged to about 5%, except beside narrow peaks and in dips. Those at the Fermi level are averaged over about 0.1 eV, so beside a steep edge they take in its tail.", "The rest of the states lies in shells that aren't named, such as most elements' outer s, or in no orbital, as between the atoms. Most metals' empty p shells aren't projected on, so their neighbours' counts and shares take in part of that weight.", "These states are calculated without spin–orbit coupling, which would split Pt 5d.", "The remaining notes are on the crystal's structure and ground state.", "r²SCAN puts the magnetic metals Cr, Fe and Co too low in energy beside many of their compounds, so one that has been made can seem unstable, most of all where that element is among its competing phases.", "r²SCAN can give a metal moments that are too large, or that the real one lacks, and can choose the wrong order."], "structure": {"cell": {"a": 3.887, "c": 15.483}, "sites": [["Fe", "1a", 0, 0, 0], ["Fe", "2g", 0, 0, 0.2545], ["Pt", "1c", 0.5, 0.5, 0], ["Pt", "1d", 0.5, 0.5, 0.5], ["Pt", "2h", 0.5, 0.5, 0.2499], ["Pt", "4i", 0, 0.5, 0.1253], ["Pt", "4i", 0, 0.5, 0.3747], ["Cu", "1b", 0, 0, 0.5]], "relaxed_in": "r²SCAN", "starting_structure": "a calculated one from the Alexandria database"}, "values": {"filled_shells": {"Fe 3d": {"electrons_per_atom": 6.4, "centre_eV": -4.19, "lower_mark_eV": -6.2, "upper_mark_eV": -1.4}, "Pt 5d": {"electrons_per_atom": 9.0, "centre_eV": -3.64, "lower_mark_eV": -6.3, "upper_mark_eV": -1.1}, "Cu 3d": {"electrons_per_atom": 9.7, "centre_eV": -2.24, "lower_mark_eV": -4.0, "upper_mark_eV": -1.0}}, "states_at_the_fermi_level_per_eV_per_atom": 0.71, "mean_states_per_eV_per_atom_in_ranges_from_the_fermi_level": {"−1.5 to 0 eV": 0.97, "−0.3 to 0 eV": 0.73, "0 to 0.3 eV": 0.7, "0 to 1.5 eV": 0.79}, "shares_at_the_fermi_level_percent": {"Pt 5d": 74, "Fe 3d": 12, "Cu 3d": 3, "the rest": 12}, "states_at_the_fermi_level_per_eV_per_atom_of_its_element": {"Fe 3d": 0.46, "Pt 5d": 0.7, "Cu 3d": 0.29}}, "ground_state": {"method": "r²SCAN", "program": "our DFT code", "energy_above_hull_meV_per_atom": 3, "magnetic_order": "ferromagnetic"}, "notes_on_the_results": {"notes": ["Within 1.5 eV of the Fermi level the density of states, per eV and atom and averaged over about 0.1 eV, is highest (1.42) at −1.15 eV. Within 1.5 eV of the Fermi level it is lowest (0.24) at +1.45 eV."]}, "run_times": {"this_property": ["Our DFT code, r²SCAN single point with density of states (16 atoms, 243 k-points, 1,445-point k-mesh for the density of states, spin-polarised): 60 s on 16 vCPUs (AMD EPYC)."]}}